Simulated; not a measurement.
{"formula": "Mn2Co2NiIrAl2", "space_group": "P-4m2", "property": "magnetocrystalline anisotropy and orbital moments", "method": {"name": "r²SCAN with spin–orbit coupling, in the projected form, by second variation, summed by tetrahedra, without the spins' canting", "program": "dft", "known_error": "On 20 ferromagnetic metals in our tests, given their measured structures and orders, it had the measured easy direction for 16 and the anisotropy constant within a factor of two for 10, but another order can reverse its sign. r²SCAN has no unique form for spins that can tilt. On 60 random magnets with small cells, in the DFT code but with smearing, older PAW data and coarser k-meshes, the spin–orbit part in its multicollinear form, which we trust less, differed from the projected form's by a median of 21%, and had the other sign for 6."}, "notes": ["With so heavy an element, second variation can be a third off a self-consistent result.", "The anisotropy is for 0 K, and includes the dipolar energy. We haven't tested the orbital moments against measurements.", "An element's sites are numbered as they come in the structure.", "The remaining notes are on the crystal's structure and ground state.", "r²SCAN puts the magnetic metals Cr, Fe and Co too low in energy beside many of their compounds, so one that has been made can seem unstable, most of all where that element is among its competing phases.", "r²SCAN can give a metal moments that are too large, or that the real one lacks, and can choose the wrong order."], "values": {"anisotropy_constant_MJ_per_m3": -3.09, "anisotropy_energy_meV_per_magnetic_atom": -0.38, "easy_plane_at_right_angles_to": "c", "direction_is_clear_of_the_k_point_error": true, "field_that_turns_it_out_of_the_plane_T": 7.2, "spin_magnetisation_T": 1.08, "orbital_moments_μB": {"spins along c": {"Mn": 0.033, "Co1": 0.03, "Co2": 0.026, "Ni": 0.019, "Ir": -0.035}, "spins along a": {"Mn": 0.037, "Co1": 0.028, "Co2": 0.031, "Ni": 0.022, "Ir": -0.067}}}, "structure": {"cell": {"a": 4.111, "c": 5.798}, "sites": [["Mn", "2g", 0, 0.5, 0.2415], ["Co", "1a", 0, 0, 0], ["Co", "1c", 0.5, 0.5, 0.5], ["Ni", "1b", 0.5, 0.5, 0], ["Ir", "1d", 0, 0, 0.5], ["Al", "2g", 0, 0.5, 0.7551]], "relaxed_in": "r²SCAN", "starting_structure": "a calculated one from the Open Quantum Materials Database"}, "ground_state": {"method": "r²SCAN", "program": "dft", "energy_above_hull_meV_per_atom": 17, "magnetic_order": "ferromagnetic"}, "notes_on_the_results": {"notes": ["Spin–orbit coupling is added to the collinear state by second variation. In r²SCAN the spin moments within atomic spheres are Mn 3.29, Co1 1.25, Co2 1.23, Ni 0.61, Ir 0.07, Al −0.08 μB. The magnetic atoms are taken to be those of Mn, Co1, Co2 and Ni.", "The spins lie in the plane at right angles to c. Along c they cost 0.378 meV per magnetic atom more, so K = −3.09 MJ/m³, to within about 0.15 from the k-points and how they are summed.", "In meV per magnetic atom, the energy along a less that along c is made of −0.390 from spin–orbit coupling in second variation with smearing, +0.013 from removing the smearing and −0.001 from the dipolar fields between the atoms (without a sample's shape). Half the change in each element's spin–orbit energy is Mn +0.050, Co +0.012, Ni −0.013, Ir −0.419, Al +0.000. That splits what two elements cause together equally between them, and would add up to the first part if second order were exact.", "Orbital moments are means over a site's atoms, projected on orthogonalised (Löwdin) atomic orbitals, in second variation, and positive where parallel to the atom's spin.", "As a magnet it has no easy axis, and so no magnetic hardness.", "The dipolar part is summed over the spin density of the run without spin–orbit coupling. It leaves out each atom's field on itself, taking an atom to be all the points that lie nearest to it.", "In its projected form, r²SCAN sees the spin density only along the direction that is being tested, so a tilt of the spins away from that direction has no exchange field. Symmetry lets the spins cant when they lie along some of these directions. The projected form leaves out the energy of that canting, which can exceed the whole anisotropy, and reverse its sign.", "The finest k-mesh has 15,309 points. The directions' energies are summed on it by tetrahedra, which have no smearing but converge more slowly with the k-mesh. The density, the spin and orbital moments and the elements' shares have a Gaussian smearing of 0.1 eV. The PAW data and the cutoff, of 627 eV, are the defaults of the DFT code."]}, "run_times": {"this_property": ["r²SCAN single point (8 atoms, 567 k-points, spin-polarised): 25 s on 4 vCPUs (Intel Xeon).", "NumPy and SciPy, dipolar sum over the spin density: 3 s on 4 vCPUs (Intel Xeon).", "r²SCAN single point with force-theorem magnetic anisotropy, continued from the converged state, 2 runs (8 atoms, 567 k-points, spin-polarised): 4.3 min (4,536-point k-mesh for the non-self-consistent bands) and 11 min (15,309-point k-mesh for the non-self-consistent bands) on 4 vCPUs (Intel Xeon).", "Together these used 64 vCPU-minutes."]}}